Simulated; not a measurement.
{"subject": "Diffusion of Cl in place of Al, with one Al vacancy, along the coincidence interface of Al3Sc(111) with N-terminated wurtzite AlN(000-1)", "series": ["Vacancies, alone or with a guest, diffusing along the coincidence interface of Al3Sc(111) with N-terminated wurtzite AlN(000-1), in which the moving element changes", "Diffusion of Cl in place of Al, with one Al vacancy, along interfaces of Al3Sc (L12), in which the liner or cap changes"], "method": "Plane-wave PAW r²SCAN, at a cutoff of 510 eV, with no spin–orbit coupling, zero-point energy, tunnelling or entropy. The periodic cell has 212 sites and one defect, 11.6 Å from its images. Its size is fixed, as are the atoms at its second interface, 16.5 Å away through the Al3Sc and 10.2 Å on the other side. The perfect crystal's cell has 108 sites, and meshes that are about as dense. A learned potential proposed the defect's forms and the hops between them, some of several atoms at once, from 4.5 Å into the Al3Sc, where heights are negative, to 1.0 Å beyond the interface. Any Al site of the AlN in that zone counted as the wire's do. The guest wasn't tried on the other sites of the AlN or inside that, where it may lie lower. An optimiser of ours then relaxed on r²SCAN's forces the forms that might be lowest, and the forms and saddles of the lowest routes, aiming at 0.03 eV/Å, on 4 k-points and with a Gaussian smearing of 0.25 eV. Those runs had no spin. It passed by those of the host's hops that the potential, corrected by the case's DFT results, put about 0.3 eV or more under their route's top. Hops in which atoms pass from site to site in a ring round the cell, or that take an antisite about half its width from the rest of the defect, were left out. Each relaxed hop was traced from end to end, in steps that move no atom by more than about 1 Å, so a short one may have no points but its ends and its top. No frequencies were calculated. Each energy is a single point on 20 k-points, with a search for lower electronic states, extrapolated from a smearing of 0.15 eV. There the program solves a few k-points and interpolates to the rest, and the search's trials take a coarser mesh. The other methods are such single points on r²SCAN's deciding structures, on 20 k-points, scaled to their own volume of Al3Sc: PBEsol (480 eV, lengths × 0.9961) and RPBE (480 eV, lengths × 1.0128). Lengths, charges and moments are r²SCAN's. A route is a chain of hops that carries Cl on without end, at least partly along the named direction, and its migration barrier is its highest point over that defect's lowest form. A guest and its vacancy or extra atom travel together, within about half the cell's width, so routes on which they part are left out. Of the host's atoms only Al was sent from site to site, so forms and routes with antisites weren't sought, though any that turned up count. They could raise or lower the barrier. Each migration barrier counts from the lowest state in its own cell, so where the interface binds the mover it can have a higher one than the crystal and still carry more.", "known_errors": "In random cases without a gap, a second search, twice as hard and on another potential, changed the easiest direction's value by 0.03 eV on average (2% of the mean value), and by over 0.1 eV in 4 of 32, and the other direction's by 0.02 eV on average (1% of the mean value), and by over 0.1 eV in 3 of 32. In tests, mostly of metals' grain boundaries, a new search in a cell of about twice the area changed the easiest direction's value by 0.15 eV on average (8% of the mean value), and by over 0.1 eV in 7 of 12, and the other direction's by 0.13 eV on average (6% of the mean value), and by over 0.1 eV in 3 of 11. One ordered boundary or interface at 0 K isn't a real one, which is more disordered and has many routes. ", "lab_check": "This sort missed its lab check, of activation energies along wires' interfaces. Differences between liners or caps were off by 0.39 eV, or 128% of their measured size. Real liners and caps are often amorphous, and ours are crystals.", "clean_interface": {"method": "r²SCAN", "surface_cells_of_wire_and_partner": [4, 13], "angle_between_their_shortest_lattice_vectors_deg": 13.9, "wire_strain_percent": 0, "partner_principal_strains_percent": [3.2, 3.2], "wire_thickness_A": 16.5, "partner_thickness_A": 10.2, "wire_atoms_in_a_full_layer": 16, "wire_atoms_added_at_the_interface": 12, "wires_outer_layers": [{"atoms": 13, "spacing_from_the_partners_first_layer_A": 1.99}], "pairs_across_the_interface": {"Al-Al": {"shortest_A": 2.93}, "Al-N": {"shortest_A": 1.93, "within_2.3_A": {"pairs_per_nm2": 7.8, "mean_A": 1.95}}, "Sc-Al": {"shortest_A": 3.04, "within_3.49_A": {"pairs_per_nm2": 10.4, "mean_A": 3.22}}, "Sc-N": {"shortest_A": 2.09, "within_2.89_A": {"pairs_per_nm2": 3.5, "mean_A": 2.11}}}, "work_of_separation_J_m2": 3.52, "parted_face": "The faces keep the interface's own arrangement or number of atoms, so they aren't both perfect.", "work_of_adhesion_against_a_perfect_face_J_m2": 3.15, "work_of_parting_one_layer_within_the_wire_J_m2": 1.97, "found_by": "learned potentials' searches over translations and the number of the wire's formula units, with the lowest forms relaxed in r²SCAN. The orientation and termination were chosen, and the interface was kept sharp.", "antisites": "Unlike atoms of the wire have changed places beside the clean interface, so some may lie on the other element's sites. Sites here are named by their atoms in the clean cell. So a guest or vacancy in such an atom's place is really on the other sublattice, and its binding includes that antisite's removal, while the other element in its place restores the crystal's order."}, "in_the_perfect_crystal": [{"defect": "Cl in place of Al, with one Al vacancy", "searched": {"PET-MAD": {"starts": 30, "forms": 9, "paths": 36}, "r²SCAN": {"forms": 3, "paths": 2, "further_tops_looked_at": 4}}, "forms": [{"form": "A", "Cl": {"neighbours_A": {"Sc": [2.52, 2.52], "Al": [2.62, 2.63]}, "next_atom_beyond_those_A": 3.22, "Voronoi_volume_A3": 21.6, "from_the_nearest_Al_site_A": 1.38, "Bader_charge_e": -0.97}, "emptiest_Al_site_before_it_was_emptied": {"neighbours_A": {"Sc": [2.89, 2.89, 2.89, 2.89], "Al": [2.89, 2.89, 2.89, 2.89, 2.89, 2.89, 2.89, 2.89]}, "next_atom_beyond_those_A": 4.09, "Voronoi_volume_A3": 17.1}, "nearest_atom_to_that_site_now_A": 1.51, "Cl_to_that_A": 1.51, "over_the_lowest_form_eV": {"r²SCAN": 0.0}}, {"form": "B", "Cl": {"neighbours_A": {"Sc": [2.79, 2.81, 2.86, 2.88], "Al": [2.8, 2.82, 2.82, 2.83, 3.24, 3.25, 3.26, 3.26]}, "next_atom_beyond_those_A": 3.67, "Voronoi_volume_A3": 18.0, "from_the_nearest_Al_site_A": 0.37, "Bader_charge_e": -1.0}, "emptiest_Al_site_before_it_was_emptied": {"neighbours_A": {"Sc": [2.89, 2.89, 2.89, 2.89], "Al": [2.89, 2.89, 2.89, 2.89, 2.89, 2.89, 2.89, 2.89]}, "next_atom_beyond_those_A": 4.09, "Voronoi_volume_A3": 17.1}, "nearest_atom_to_that_site_now_A": 2.85, "Cl_to_that_A": 4.09, "over_the_lowest_form_eV": {"r²SCAN": 1.08}}], "main_hops": [{"hop": 1, "between_forms": ["B", "A"], "atoms_that_move_A": [["Al", 2.97], ["Cl", 1.66]], "Cl_at_the_top": {"neighbours_A": {"Al": [2.59, 2.8, 2.96, 3.16, 3.21], "Sc": [2.6, 2.75, 3.07]}, "next_atom_beyond_those_A": 3.28, "Voronoi_volume_A3": 19.3, "Bader_charge_e": -1.0}, "top_over_its_two_ends_eV": {"r²SCAN": [0.52, 1.6]}, "top_over_the_lowest_form_eV": {"r²SCAN": 1.6}}], "lowest_route_in_any_direction": {"hops_in_a_repeat": 5, "repeat_A": 4.09, "highest_hop": 1, "migration_barrier_eV": {"r²SCAN": 1.6, "PBEsol": 1.51, "RPBE": 1.41}}}], "at_the_interface": [{"defect": "Cl in place of Al, with one Al vacancy", "searched": {"PET-MAD": {"starts": 292, "forms": 321, "paths": 531}, "r²SCAN": {"forms": 99, "paths": 61, "further_tops_looked_at": 24}}, "forms": [{"form": "A", "Cl": {"height_A": -2.2, "neighbours_A": {"Sc": [2.44, 2.51], "Al": [2.47]}, "next_atom_beyond_those_A": 3.29, "Voronoi_volume_A3": 23.6, "from_the_nearest_Al_site_A": 1.38, "Bader_charge_e": -0.94}, "emptiest_Al_site_before_it_was_emptied": {"height_A": -3.43, "neighbours_A": {"Al": [2.69, 2.78, 2.79, 2.87, 2.89, 2.99, 3.22], "Sc": [2.72, 2.77, 3.12, 3.44]}, "next_atom_beyond_those_A": 3.89, "Voronoi_volume_A3": 18.3}, "nearest_atom_to_that_site_now_A": 2.31, "Cl_to_that_A": 2.35, "host_atoms_well_off_their_sites": 1, "over_the_lowest_form_eV": {"r²SCAN": 0.0}}, {"form": "B", "Cl": {"height_A": -2.2, "neighbours_A": {"Sc": [2.44, 2.51], "Al": [2.46]}, "next_atom_beyond_those_A": 3.28, "Voronoi_volume_A3": 23.6, "from_the_nearest_Al_site_A": 1.38}, "emptiest_Al_site_before_it_was_emptied": {"height_A": -3.42, "neighbours_A": {"Al": [2.69, 2.78, 2.79, 2.87, 2.89, 2.99, 3.18], "Sc": [2.72, 2.77, 3.12, 3.44]}, "next_atom_beyond_those_A": 3.89, "Voronoi_volume_A3": 18.3}, "nearest_atom_to_that_site_now_A": 2.31, "Cl_to_that_A": 2.34, "host_atoms_well_off_their_sites": 1, "over_the_lowest_form_eV": {"r²SCAN": 0.05}}, {"form": "C", "Cl": {"height_A": -1.39, "neighbours_A": {"Al": [2.4], "Sc": [2.49, 2.58]}, "next_atom_beyond_those_A": 3.0, "Voronoi_volume_A3": 22.0, "from_the_nearest_Al_site_A": 1.16, "Bader_charge_e": -0.95}, "emptiest_Al_site_before_it_was_emptied": {"height_A": -3.42, "neighbours_A": {"Al": [2.68, 2.78, 2.8, 2.86, 2.89, 2.99, 3.18], "Sc": [2.72, 2.77, 3.12, 3.45]}, "next_atom_beyond_those_A": 3.9, "Voronoi_volume_A3": 18.3}, "nearest_atom_to_that_site_now_A": 2.38, "Cl_to_that_A": 2.58, "over_the_lowest_form_eV": {"r²SCAN": 0.07}}, {"form": "D", "Cl": {"height_A": -2.16, "neighbours_A": {"Al": [2.33], "Sc": [2.51, 2.51]}, "next_atom_beyond_those_A": 3.33, "Voronoi_volume_A3": 23.9, "from_the_nearest_Al_site_A": 1.77, "Bader_charge_e": -0.98}, "emptiest_Al_site_before_it_was_emptied": {"height_A": -3.31, "neighbours_A": {"Al": [2.64, 2.68, 2.78, 2.79, 2.84, 2.91, 3.15], "Sc": [2.99, 2.99, 3.03, 3.33]}, "next_atom_beyond_those_A": 3.94, "Voronoi_volume_A3": 18.1}, "nearest_atom_to_that_site_now_A": 2.0, "Cl_to_that_A": 2.0, "over_the_lowest_form_eV": {"r²SCAN": 0.4}}, {"form": "E", "Cl": {"height_A": -1.39, "neighbours_A": {"Al": [2.39, 2.53], "Sc": [2.61]}, "next_atom_beyond_those_A": 3.1, "Voronoi_volume_A3": 23.0, "from_the_nearest_Al_site_A": 1.22}, "emptiest_Al_site_before_it_was_emptied": {"height_A": -3.21, "neighbours_A": {"Al": [2.69, 2.87, 2.88, 2.88, 2.92, 2.93, 2.93, 3.02, 3.14], "Sc": [2.84, 2.94, 2.96]}, "next_atom_beyond_those_A": 4.05, "Voronoi_volume_A3": 17.4}, "nearest_atom_to_that_site_now_A": 2.07, "Cl_to_that_A": 2.07, "over_the_lowest_form_eV": {"r²SCAN": 0.8}}, {"form": "F", "Cl": {"height_A": -1.41, "neighbours_A": {"Al": [2.38, 2.53], "Sc": [2.6]}, "next_atom_beyond_those_A": 3.08, "Voronoi_volume_A3": 23.0, "from_the_nearest_Al_site_A": 1.24}, "emptiest_Al_site_before_it_was_emptied": {"height_A": -3.2, "neighbours_A": {"Al": [2.69, 2.87, 2.88, 2.88, 2.91, 2.94, 2.94, 3.01, 3.15], "Sc": [2.85, 2.94, 2.97]}, "next_atom_beyond_those_A": 4.06, "Voronoi_volume_A3": 17.4}, "nearest_atom_to_that_site_now_A": 2.04, "Cl_to_that_A": 2.04, "over_the_lowest_form_eV": {"r²SCAN": 0.93}}, {"form": "G", "Cl": {"height_A": -1.29, "neighbours_A": {"Al": [2.5, 2.91, 3.03], "Sc": [2.56, 2.78], "N": [2.94, 3.12]}, "next_atom_beyond_those_A": 3.28, "Voronoi_volume_A3": 21.8, "from_the_nearest_Al_site_A": 1.46}, "emptiest_Al_site_before_it_was_emptied": {"height_A": -1.0, "neighbours_A": {"N": [1.96]}, "next_atom_beyond_those_A": 2.65, "Voronoi_volume_A3": 18.8}, "nearest_atom_to_that_site_now_A": 1.65, "Cl_to_that_A": 1.65, "host_atoms_well_off_their_sites": 1, "over_the_lowest_form_eV": {"r²SCAN": 1.09}}, {"form": "H", "Cl": {"height_A": -1.24, "neighbours_A": {"Al": [2.54, 2.71, 2.84, 3.08], "Sc": [2.57, 2.67], "N": [2.95, 3.15]}, "next_atom_beyond_those_A": 3.21, "Voronoi_volume_A3": 20.4, "from_the_nearest_Al_site_A": 1.33}, "emptiest_Al_site_before_it_was_emptied": {"height_A": -3.2, "neighbours_A": {"Al": [2.69, 2.87, 2.88, 2.88, 2.91, 2.94, 2.94, 3.01, 3.15], "Sc": [2.85, 2.94, 2.97]}, "next_atom_beyond_those_A": 4.06, "Voronoi_volume_A3": 17.4}, "nearest_atom_to_that_site_now_A": 2.56, "Cl_to_that_A": 4.63, "over_the_lowest_form_eV": {"r²SCAN": 1.09}}, {"form": "I", "Cl": {"height_A": -1.31, "neighbours_A": {"Al": [2.47, 2.91, 3.05], "Sc": [2.55, 2.76], "N": [2.94, 3.08]}, "next_atom_beyond_those_A": 3.26, "Voronoi_volume_A3": 21.6, "from_the_nearest_Al_site_A": 1.48}, "emptiest_Al_site_before_it_was_emptied": {"height_A": -1.02, "neighbours_A": {"N": [1.95]}, "next_atom_beyond_those_A": 2.64, "Voronoi_volume_A3": 18.8}, "nearest_atom_to_that_site_now_A": 1.66, "Cl_to_that_A": 1.66, "host_atoms_well_off_their_sites": 1, "over_the_lowest_form_eV": {"r²SCAN": 1.24}}, {"form": "J", "Cl": {"height_A": -1.88, "neighbours_A": {"Al": [2.26], "Sc": [2.51, 2.58]}, "next_atom_beyond_those_A": 3.04, "Voronoi_volume_A3": 21.9, "from_the_nearest_Al_site_A": 1.55, "Bader_charge_e": -1.02}, "emptiest_Al_site_before_it_was_emptied": {"height_A": -3.2, "neighbours_A": {"Al": [2.69, 2.87, 2.88, 2.88, 2.91, 2.94, 2.94, 3.01, 3.15], "Sc": [2.85, 2.94, 2.97]}, "next_atom_beyond_those_A": 4.06, "Voronoi_volume_A3": 17.4}, "nearest_atom_to_that_site_now_A": 2.65, "Cl_to_that_A": 3.75, "over_the_lowest_form_eV": {"r²SCAN": 1.58}}], "main_hops": [{"hop": 1, "between_forms": ["H", "E"], "atoms_that_move_A": [["Al", 2.87], ["Cl", 2.35]], "Cl_at_the_top": {"height_A": -1.05, "neighbours_A": {"Al": [2.45, 2.68, 2.84, 3.08], "Sc": [2.51], "N": [2.82, 3.02]}, "next_atom_beyond_those_A": 3.2, "Voronoi_volume_A3": 20.9, "Bader_charge_e": -0.95}, "top_over_its_two_ends_eV": {"r²SCAN": [0.64, 0.93]}, "top_over_the_lowest_form_eV": {"r²SCAN": 1.73}}, {"hop": 2, "between_forms": ["G", "E"], "atoms_that_move_A": [["Al", 3.35], ["Sc", 1.39]], "Al_at_the_top": {"height_A": -2.28, "neighbours_A": {"Al": [2.5, 2.5, 2.64], "Cl": [2.6]}, "next_atom_beyond_those_A": 3.07, "Voronoi_volume_A3": 20.5}, "top_over_its_two_ends_eV": {"r²SCAN": [0.89, 1.18]}, "top_over_the_lowest_form_eV": {"r²SCAN": 1.98}}, {"hop": 3, "between_forms": ["J", "D"], "atoms_that_move_A": [["Al", 3.01], ["Cl", 1.42]], "Cl_at_the_top": {"height_A": -1.86, "neighbours_A": {"Al": [2.33, 2.84], "Sc": [2.46, 2.51]}, "next_atom_beyond_those_A": 3.23, "Voronoi_volume_A3": 21.8, "Bader_charge_e": -1.0}, "top_over_its_two_ends_eV": {"r²SCAN": [0.4, 1.58]}, "top_over_the_lowest_form_eV": {"r²SCAN": 1.99}}, {"hop": 4, "between_forms": ["I", "F"], "atoms_that_move_A": [["Al", 3.33], ["Sc", 1.43]], "Al_at_the_top": {"height_A": -2.23, "neighbours_A": {"Al": [2.5, 2.51, 2.65], "Cl": [2.57]}, "next_atom_beyond_those_A": 3.06, "Voronoi_volume_A3": 20.4}, "top_over_its_two_ends_eV": {"r²SCAN": [0.89, 1.21]}, "top_over_the_lowest_form_eV": {"r²SCAN": 2.13}}], "lowest_route_along_[10-1]": {"hops_in_a_repeat": 18, "repeat_A": {"[10-1]": 11.56, "[-12-1]": 0.0}, "highest_hop": 2, "migration_barrier_eV": {"r²SCAN": 1.98, "PBEsol": 2.02, "RPBE": 1.82}}, "lowest_route_along_[-12-1]": {"hops_in_a_repeat": 23, "repeat_A": {"[10-1]": 5.78, "[-12-1]": 10.01}, "highest_hop": 4, "migration_barrier_eV": {"r²SCAN": 2.13, "PBEsol": 2.13, "RPBE": 1.98}}}], "result": {"in the perfect crystal": {"migration_barrier_eV": {"r²SCAN": 1.6, "PBEsol": 1.51, "RPBE": 1.41}}, "along [10-1]": {"migration_barrier_eV": {"r²SCAN": 1.98, "PBEsol": 2.02, "RPBE": 1.82}}, "along [-12-1]": {"migration_barrier_eV": {"r²SCAN": 2.13, "PBEsol": 2.13, "RPBE": 1.98}}, "segregation_energy_eV_negative_if_bound": {"r²SCAN": -2.51, "PBEsol": -2.23, "RPBE": -2.13}, "easiest_top_over_the_lowest_state_in_the_perfect_crystal_eV": {"r²SCAN": -0.53, "PBEsol": -0.21, "RPBE": -0.3}, "easiest_direction_less_the_perfect_crystal_eV": {"r²SCAN": 0.38, "PBEsol": 0.51, "RPBE": 0.41}, "agreement": "The methods agree on the sign. In r²SCAN, PBEsol and RPBE the migration barrier is higher along the interface. They span 0.13 eV, or 25% of the largest.", "with_the_segregation_energy_counted": {"about": "That difference plus the segregation energy is the change in the activation energy of the flux that this defect carries, while it's dilute and in equilibrium with the perfect crystal. A strongly bound one soon fills its sites, and then gains less. Another defect may carry more.", "easiest_direction_less_the_perfect_crystal_eV": {"r²SCAN": -2.13, "PBEsol": -1.72, "RPBE": -1.72}, "agreement": "The methods agree on the sign. In r²SCAN, PBEsol and RPBE that flux has a lower activation energy along the interface. They span 0.41 eV, or 19% of the largest."}, "log10_rates": {"about": "The common logarithm of (kT/h) exp(−E/kT), per second, with that migration barrier as E. The prefactor is assumed, and entropies and correlation are left out, so it may be off by a few powers of ten. It's for a defect that is already there.", "at_100_C": {"easiest direction": {"r²SCAN": -13.9, "PBEsol": -14.4, "RPBE": -11.7, "spread": 2.7}, "perfect crystal": {"r²SCAN": -8.7, "PBEsol": -7.5, "RPBE": -6.2, "spread": 2.5}}, "at_400_C": {"easiest direction": {"r²SCAN": -1.7, "PBEsol": -2.0, "RPBE": -0.5, "spread": 1.5}, "perfect crystal": {"r²SCAN": 1.2, "PBEsol": 1.8, "RPBE": 2.6, "spread": 1.4}}}}, "structures": {"of": "Cl in place of Al, with one Al vacancy, at the interface, relaxed in r²SCAN", "cell_A": [[11.5584, 0.0, 0.0], [-5.7792, 10.0099, 0.0], [0.4357, -1.8215, 26.6868]], "interface_at_z_A": 13.34, "symbols": "Sc Sc Sc Sc N N N N N N N N N N N N N Al Al Al Al Al Al Al Al Al Al Al Al Al Al Al Al Al Al Al Al Al Al Al Al Al Sc Sc Sc Sc Sc Sc Sc Sc Sc Sc Sc Sc Sc Sc Sc Sc Sc Sc Sc Sc N N N N N N N N N N N N N N N N N N N N N N N N N N N N N N N N N N N N N N N Sc Sc Sc Al Al Al Al Al Al Al Al Al Al Al Al Al Al Al Al Al Al Al Al Al Al Al Al Al Al Al Al Al Al Al Al Al Al Al Al Al Al Al Al Al Al Al Al Al Al Al Al Al Al Al Al Al Al Al Al Al Al Al Al Al Al Al Al Al Al Al Al Al Al Al Al Al Al Al Al Al Al Al Al Al Al Al Al Al Al Al Al Al Al Al Al Al Al Al Al Al Al Al Al Al Al Al Al Al Al Cl", "lowest_form_A": [[6.59, 7.03, 24.88], [9.44, 2.07, 24.97], [0.8, 7.12, 24.88], [3.61, 2.07, 24.88], [-2.54, 3.92, 21.59], [6.77, 6.24, 21.71], [5.93, 3.16, 21.63], [4.52, 8.52, 21.63], [3.68, 5.42, 21.63], [2.84, 2.34, 21.71], [8.09, 0.8, 21.59], [1.43, 7.7, 21.7], [0.59, 4.61, 21.64], [-0.29, 1.55, 21.59], [5.02, 0.04, 21.64], [-1.65, 6.96, 21.65], [1.9, -0.73, 21.65], [2.22, -0.42, 24.78], [-2.12, 7.07, 24.79], [10.94, -0.4, 24.85], [-0.71, 4.6, 24.86], [0.74, 2.11, 24.89], [7.99, 4.53, 24.89], [8.05, -0.42, 24.88], [3.72, 7.06, 24.82], [5.12, -0.43, 24.79], [5.08, 4.54, 24.82], [6.55, 2.02, 24.86], [2.21, 4.63, 24.82], [9.46, 2.09, 21.52], [7.25, 4.42, 22.26], [6.34, 1.36, 22.24], [4.95, 6.73, 22.24], [4.17, 3.67, 22.25], [3.24, 0.52, 22.24], [8.54, -0.99, 22.25], [1.92, 5.88, 22.25], [1.03, 2.83, 22.27], [0.09, -0.24, 22.24], [-0.34, 8.26, 22.24], [-1.17, 5.15, 22.24], [-3.41, 7.49, 22.24], [-2.61, 7.26, 0.58], [0.34, 2.27, 0.59], [3.2, 7.25, 0.58], [6.1, 2.21, 0.59], [0.3, 5.62, 2.93], [3.18, 0.59, 2.93], [6.06, 5.6, 2.94], [8.97, 0.59, 2.93], [3.18, 3.96, 5.33], [0.27, 8.96, 5.31], [8.94, 3.96, 5.36], [6.05, 8.96, 5.3], [6.03, 2.28, 7.72], [3.15, 7.3, 7.72], [0.21, 2.36, 7.63], [-2.67, 7.29, 7.7], [8.77, 0.62, 10.12], [6.21, 5.82, 10.15], [3.27, 0.28, 12.02], [0.32, 5.57, 10.06], [9.48, 2.05, 14.41], [7.28, 4.4, 14.36], [6.43, 1.28, 14.36], [5.02, 6.67, 14.34], [4.19, 3.61, 14.19], [3.28, 0.51, 14.17], [8.6, -1.01, 14.39], [1.94, 5.89, 14.31], [1.03, 2.81, 14.2], [0.15, -0.28, 14.4], [-0.28, 8.23, 14.37], [-1.15, 5.13, 14.34], [-3.4, 7.42, 14.26], [-2.52, 3.86, 16.8], [6.81, 6.19, 16.75], [5.92, 3.11, 16.73], [4.58, 8.47, 16.79], [3.7, 5.39, 16.74], [2.82, 2.32, 16.66], [8.16, 0.78, 16.84], [1.48, 7.7, 16.77], [0.61, 4.62, 16.73], [-0.29, 1.56, 16.79], [5.03, 0.03, 16.74], [-1.64, 6.94, 16.74], [1.95, -0.76, 16.72], [9.48, 2.08, 19.33], [7.23, 4.43, 19.18], [6.33, 1.32, 19.18], [5.02, 6.69, 19.2], [4.14, 3.61, 19.18], [3.24, 0.54, 19.19], [8.56, -1.04, 19.2], [1.91, 5.91, 19.2], [1.08, 2.84, 19.18], [0.15, -0.26, 19.17], [-0.31, 8.24, 19.19], [-1.17, 5.18, 19.18], [-3.42, 7.46, 19.2], [4.68, 3.74, 12.06], [-0.0, 8.38, 12.32], [0.06, -0.45, 12.32], [-1.14, 9.75, 0.54], [0.3, 7.26, 0.53], [-4.02, 9.76, 0.55], [1.75, 4.77, 0.55], [3.21, 2.24, 0.55], [-1.13, 4.77, 0.58], [4.66, 9.76, 0.53], [6.08, 7.23, 0.55], [1.79, 9.75, 0.55], [7.52, 4.73, 0.58], [9.0, 2.24, 0.59], [4.65, 4.74, 0.53], [1.74, 8.1, 2.94], [3.18, 5.61, 2.95], [-1.16, 8.11, 2.94], [4.63, 3.09, 2.95], [6.07, 0.59, 2.94], [1.75, 3.11, 2.94], [-4.04, 8.1, 2.94], [-2.6, 5.6, 2.96], [4.63, 8.1, 2.94], [-1.15, 3.11, 2.96], [0.3, 0.6, 2.94], [7.51, 3.09, 2.97], [4.61, 6.45, 5.34], [6.05, 3.96, 5.35], [1.72, 6.45, 5.33], [7.49, 1.44, 5.33], [3.16, 8.95, 5.32], [4.6, 1.45, 5.33], [-1.17, 6.46, 5.32], [0.29, 3.98, 5.31], [7.49, 6.46, 5.33], [1.72, 1.46, 5.3], [-2.62, 8.96, 5.32], [10.37, 1.44, 5.3], [7.46, 4.78, 7.76], [8.88, 2.29, 7.73], [4.59, 4.76, 7.85], [10.35, -0.18, 7.68], [6.04, 7.35, 7.72], [7.43, -0.22, 7.71], [1.75, 4.76, 7.73], [3.13, 2.26, 7.7], [-1.18, 4.81, 7.72], [4.51, -0.17, 7.75], [0.24, 7.29, 7.68], [1.7, -0.1, 7.7], [-1.24, 3.12, 10.09], [0.27, 0.79, 9.91], [7.36, 3.12, 10.14], [-4.13, 8.47, 10.03], [-2.55, 5.61, 10.19], [4.61, 8.28, 10.05], [5.82, 0.51, 10.12], [1.63, 8.11, 10.04], [3.31, 5.72, 10.2], [-1.36, 8.18, 9.99], [-2.5, 3.86, 14.88], [6.81, 6.18, 14.84], [5.94, 3.1, 14.82], [4.58, 8.46, 14.89], [3.71, 5.36, 14.83], [2.84, 2.32, 14.72], [8.17, 0.76, 14.92], [1.5, 7.69, 14.87], [0.63, 4.61, 14.81], [-0.29, 1.53, 14.86], [5.04, 0.03, 14.83], [-1.61, 6.93, 14.83], [1.96, -0.77, 14.81], [9.49, 2.07, 17.34], [7.24, 4.4, 17.27], [6.35, 1.31, 17.28], [5.03, 6.68, 17.3], [4.14, 3.6, 17.27], [3.26, 0.54, 17.27], [8.58, -1.04, 17.3], [1.93, 5.9, 17.29], [1.07, 2.84, 17.27], [0.16, -0.26, 17.26], [-0.3, 8.23, 17.27], [-1.16, 5.16, 17.27], [-3.41, 7.46, 17.29], [-2.55, 3.99, 19.68], [6.78, 6.21, 19.77], [5.92, 3.13, 19.74], [4.56, 8.49, 19.74], [3.69, 5.41, 19.73], [2.84, 2.34, 19.77], [8.06, 0.73, 19.68], [1.45, 7.69, 19.76], [0.6, 4.63, 19.74], [-0.2, 1.53, 19.68], [5.01, 0.03, 19.74], [-1.64, 6.97, 19.74], [1.92, -0.75, 19.74], [2.96, 8.86, 12.43], [7.55, 4.42, 12.44], [4.85, 6.75, 12.41], [-1.19, 4.9, 12.41], [-3.32, 7.36, 12.31], [6.58, 1.52, 12.42], [0.56, 2.6, 12.29], [9.35, 2.14, 12.47], [1.86, 6.18, 12.39], [2.74, 2.57, 11.14]], "top_of_the_easiest_route_A": [[6.59, 7.03, 24.88], [9.44, 2.07, 24.97], [0.8, 7.12, 24.88], [3.61, 2.07, 24.88], [-2.54, 3.92, 21.59], [6.77, 6.24, 21.71], [5.93, 3.16, 21.63], [4.52, 8.52, 21.63], [3.68, 5.42, 21.63], [2.84, 2.34, 21.71], [8.09, 0.8, 21.59], [1.43, 7.7, 21.7], [0.59, 4.61, 21.64], [-0.29, 1.55, 21.59], [5.02, 0.04, 21.64], [-1.65, 6.96, 21.65], [1.9, -0.73, 21.65], [2.22, -0.42, 24.78], [-2.12, 7.07, 24.79], [10.94, -0.4, 24.85], [-0.71, 4.6, 24.86], [0.74, 2.11, 24.89], [7.99, 4.53, 24.89], [8.05, -0.42, 24.88], [3.72, 7.06, 24.82], [5.12, -0.43, 24.79], [5.08, 4.54, 24.82], [6.55, 2.02, 24.86], [2.21, 4.63, 24.82], [9.46, 2.09, 21.52], [7.25, 4.42, 22.26], [6.34, 1.36, 22.24], [4.95, 6.73, 22.24], [4.17, 3.67, 22.25], [3.24, 0.52, 22.24], [8.54, -0.99, 22.25], [1.92, 5.88, 22.25], [1.03, 2.83, 22.27], [0.09, -0.24, 22.24], [-0.34, 8.26, 22.24], [-1.17, 5.15, 22.24], [-3.41, 7.49, 22.24], [-2.58, 7.24, 0.59], [0.36, 2.26, 0.58], [3.23, 7.24, 0.58], [6.13, 2.19, 0.58], [0.34, 5.59, 2.92], [3.23, 0.56, 2.92], [6.11, 5.57, 2.92], [9.02, 0.56, 2.92], [3.22, 3.92, 5.24], [0.34, 8.91, 5.3], [9.01, 3.9, 5.35], [6.11, 8.91, 5.27], [6.17, 2.22, 7.65], [3.22, 7.27, 7.73], [0.31, 2.28, 7.66], [-2.55, 7.23, 7.8], [8.88, 0.54, 10.06], [6.13, 5.61, 10.06], [3.14, 0.51, 11.98], [0.41, 5.46, 10.05], [9.46, 2.09, 14.83], [7.26, 4.4, 14.26], [6.34, 1.19, 14.29], [5.01, 6.69, 14.36], [4.12, 3.61, 14.29], [3.23, 0.53, 14.18], [8.54, -1.0, 14.28], [1.89, 5.94, 14.32], [0.97, 2.85, 14.25], [0.12, -0.25, 14.37], [-0.28, 8.32, 14.31], [-1.19, 5.2, 14.23], [-3.42, 7.46, 14.29], [-2.56, 3.97, 16.78], [6.79, 6.21, 16.75], [5.92, 3.11, 16.69], [4.55, 8.49, 16.76], [3.67, 5.41, 16.76], [2.8, 2.33, 16.7], [8.08, 0.75, 16.83], [1.45, 7.71, 16.77], [0.57, 4.64, 16.72], [-0.25, 1.55, 16.82], [4.97, 0.04, 16.79], [-1.64, 6.98, 16.73], [1.92, -0.75, 16.73], [9.46, 2.09, 19.41], [7.21, 4.43, 19.18], [6.31, 1.33, 19.18], [5.01, 6.7, 19.2], [4.13, 3.62, 19.17], [3.22, 0.55, 19.21], [8.55, -1.03, 19.21], [1.9, 5.92, 19.2], [1.06, 2.86, 19.19], [0.13, -0.26, 19.18], [-0.32, 8.25, 19.21], [-1.18, 5.19, 19.18], [-3.43, 7.47, 19.2], [3.92, 3.75, 12.2], [0.54, 9.55, 12.61], [0.15, -0.6, 12.32], [-1.12, 9.74, 0.54], [0.33, 7.24, 0.52], [-3.99, 9.75, 0.54], [1.77, 4.76, 0.54], [3.24, 2.22, 0.53], [-1.11, 4.76, 0.58], [4.69, 9.74, 0.52], [6.11, 7.21, 0.54], [1.81, 9.74, 0.54], [7.54, 4.72, 0.58], [9.03, 2.22, 0.58], [4.68, 4.72, 0.52], [1.79, 8.07, 2.93], [3.22, 5.58, 2.92], [-1.11, 8.07, 2.94], [4.68, 3.06, 2.92], [6.12, 0.56, 2.93], [1.79, 3.08, 2.91], [-3.99, 8.07, 2.93], [-2.55, 5.58, 2.96], [4.67, 8.07, 2.92], [-1.1, 3.07, 2.95], [0.34, 0.57, 2.92], [7.57, 3.06, 2.95], [4.67, 6.42, 5.3], [6.12, 3.91, 5.29], [1.77, 6.42, 5.32], [7.57, 1.39, 5.3], [3.22, 8.9, 5.31], [4.67, 1.4, 5.28], [-1.11, 6.41, 5.34], [0.34, 3.93, 5.3], [7.56, 6.4, 5.34], [1.76, 1.41, 5.26], [-2.56, 8.9, 5.31], [10.44, 1.39, 5.31], [7.59, 4.72, 7.74], [9.01, 2.24, 7.74], [4.71, 4.76, 7.59], [10.46, -0.25, 7.66], [6.13, 7.29, 7.68], [7.54, -0.27, 7.66], [1.83, 4.72, 7.66], [3.21, 2.19, 7.54], [-1.1, 4.76, 7.71], [4.6, -0.26, 7.67], [0.32, 7.26, 7.72], [1.8, -0.22, 7.64], [-0.91, 3.03, 10.28], [0.47, 0.69, 9.95], [6.49, 2.5, 11.07], [-4.01, 8.36, 10.04], [-2.56, 5.54, 10.22], [4.7, 8.15, 10.04], [4.49, 3.0, 9.65], [5.87, 0.37, 9.93], [1.97, 2.98, 9.93], [1.66, 8.05, 10.2], [3.28, 5.52, 10.03], [-1.22, 8.05, 10.45], [-2.53, 3.91, 14.84], [6.79, 6.2, 14.86], [5.92, 3.02, 14.75], [4.55, 8.49, 14.87], [3.67, 5.4, 14.85], [2.78, 2.31, 14.78], [8.1, 0.79, 14.89], [1.44, 7.73, 14.88], [0.57, 4.64, 14.82], [-0.32, 1.55, 14.88], [4.95, 0.05, 14.92], [-1.6, 7.03, 14.82], [1.92, -0.74, 14.82], [9.46, 2.09, 16.88], [7.22, 4.41, 17.28], [6.32, 1.32, 17.29], [5.01, 6.7, 17.29], [4.14, 3.6, 17.25], [3.21, 0.55, 17.32], [8.55, -1.02, 17.32], [1.9, 5.92, 17.3], [1.05, 2.85, 17.29], [0.14, -0.25, 17.28], [-0.32, 8.25, 17.3], [-1.19, 5.19, 17.29], [-3.42, 7.47, 17.29], [-2.55, 3.95, 19.66], [6.78, 6.22, 19.77], [5.91, 3.13, 19.74], [4.55, 8.5, 19.74], [3.68, 5.41, 19.73], [2.82, 2.35, 19.77], [8.07, 0.77, 19.66], [1.44, 7.7, 19.77], [0.58, 4.63, 19.75], [-0.26, 1.55, 19.65], [5.0, 0.04, 19.74], [-1.65, 6.97, 19.75], [1.9, -0.75, 19.75], [3.16, 8.67, 12.36], [7.07, 4.7, 12.41], [4.81, 6.56, 12.41], [-0.95, 5.54, 12.38], [-3.28, 7.39, 12.36], [0.95, 2.61, 12.32], [1.94, 6.15, 12.39], [8.95, 2.34, 11.88]]}, "run_times": ["search for forms and paths on the learned potential PET-MAD, 2 runs (211 atoms): 1,652 to 13,944 s each on 16 vCPUs (AMD EPYC, AMD EPYC 9755).", "r²SCAN relaxations of forms, paths and saddles in the DFT code, 32 runs (211 atoms): 22 to 222 s each on one H100.", "force constants on the learned potential PET-MAD, from which DFT's optimiser starts, 26 runs (211 atoms): 77 to 956 s each on 8 vCPUs (AMD EPYC, AMD EPYC 9755, Intel Xeon).", "search for forms and paths on the learned potential PET-MAD, 25 runs (107 to 211 atoms): 2 to 3,110 s each on 8 vCPUs (AMD EPYC, AMD EPYC 9755, Intel Xeon).", "r²SCAN single point, with a search for lower electronic states, in the DFT code, 15 runs (211 to 212 atoms): 38 to 65 s each on one H100.", "PBEsol stresses of the perfect crystal, for its lattice, in the DFT code (4 atoms): 5 s on 16 vCPUs (AMD EPYC).", "PBEsol single point, with a search for lower electronic states, in the DFT code, 5 runs (211 to 212 atoms): 23 to 44 s each on one H100.", "RPBE stresses of the perfect crystal, for its lattice, in the DFT code (4 atoms): 5 s on 16 vCPUs (AMD EPYC).", "RPBE single point, with a search for lower electronic states, in the DFT code, 5 runs (211 to 212 atoms): 24 to 27 s each on one H100.", "r²SCAN relaxations of forms, paths and saddles in the DFT code, 6 runs (107 atoms): 58 to 524 s each on 8 vCPUs (AMD EPYC, AMD EPYC 9755, Intel Xeon).", "r²SCAN single point, with a search for lower electronic states, in the DFT code, 4 runs (107 to 108 atoms): 396 to 530 s each on 8 vCPUs (AMD EPYC, AMD EPYC 9755, Intel Xeon).", "PBEsol single point, with a search for lower electronic states, in the DFT code, 3 runs (107 to 108 atoms): 115 to 172 s each on 8 vCPUs (AMD EPYC, AMD EPYC 9755).", "RPBE single point, with a search for lower electronic states, in the DFT code, 3 runs (107 to 108 atoms): 118 to 178 s each on 8 vCPUs (AMD EPYC, AMD EPYC 9755, Intel Xeon 6975P-C)."]}